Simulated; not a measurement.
{"formula": "LaCoTcO6", "space_group": "P312", "property": "relaxed structure and formation energy", "method": {"name": "r²SCAN+U (U = 2.3 eV on Co)", "program": "dft", "known_error": "On oxides and halides with a U in our tests, it missed measured formation enthalpies by 0.03 eV per atom and volumes by 1% on average. Its competing phases and elements may have used any of our builds. Put on one zero, their energies agreed within 0.13 meV per atom in nine of ten, but about one magnetic run in fifty ended in another state."}, "notes": ["A learned potential took the relaxation's first steps, and DFT finished it. No distortion of lower symmetry was looked for, except any that an order of spins or orbitals brings, so the crystal may be unstable against one.", "The hull is built from a list of measured and predicted phases of these elements, in the same method. Most of those were relaxed by a learned potential and then loosely by DFT, which in a few left the potential's cell as it was.", "The energies of the metals with a U, and of O₂, F₂ and Cl₂, each have a shift that is fitted to measured formation enthalpies.", "The density takes Tc's mass number as 98.", "Our list of phases has no other structure of this formula, so none was compared.", "Technetium has no stable isotope, so this crystal is radioactive.", "Its gap is called direct or indirect in the zone of the magnetic cell, which is twice as large as the crystal's primitive cell and folds its bands.", "r²SCAN+U can choose the wrong magnetic order, or give one to a crystal that really has none."], "caution": "Some of these results are doubtful; see the notes after them.", "values": {"formation_energy_eV_per_atom": -2.13, "energy_above_hull_meV_per_atom": 79, "band_gap_eV": 0.54, "gap_is_direct": false, "least_direct_gap_eV": 0.59, "density_g_per_cm3": 5.74, "volume_Å3_per_atom": 12.6, "magnetic_order": "antiferromagnetic", "kind_of_order_is_decided_in_this_method": true, "net_moment_μB_per_formula_unit": 0.0, "dimensions_of_bonding": 3, "is_polar": false, "nearest_neighbours_Å": {"Co–O": 1.89, "Tc–O": 1.91, "La–O": 2.45}, "neighbours": {"La": "6 O at 2.45 Å [LaO₆ octahedron, angles 86 to 94°]", "Co": "6 O at 1.89 Å [CoO₆ octahedron, angles 80 to 98°]", "Tc": "6 O at 1.91 Å [TcO₆ octahedron, angles 79 to 98°]", "O": "1 Co at 1.89 Å, 1 Tc at 1.91 Å (Co–O–Tc 100°) and 1 La at 2.45 Å"}, "shortest_distances_of_other_pairs_Å": {"Co–Tc": 2.92, "La–Co": 3.88, "La–Tc": 3.88}, "lowest_mixture_of_other_formulas": [{"formula": "La2Tc2O9", "space_group": "P-1", "share_of_atoms": 0.481, "formation_energy_eV_per_atom": -2.575, "structure_is_by_analogy": true}, {"formula": "Co3O4", "space_group": "Fd-3m", "share_of_atoms": 0.259, "formation_energy_eV_per_atom": -1.309, "structure_is_from": "the Materials Project"}, {"formula": "LaTc3O12", "space_group": "R3c", "share_of_atoms": 0.148, "formation_energy_eV_per_atom": -1.975, "structure_is_from": "Alexandria"}, {"formula": "La3TcO8", "space_group": "Cmcm", "share_of_atoms": 0.111, "formation_energy_eV_per_atom": -3.034, "structure_is_by_analogy": true}], "energy_above_that_mixture_meV_per_atom": 79}, "structure": {"cell": {"a": 5.052, "c": 5.131}, "sites": [["La", "1a", 0, 0, 0], ["Co", "1d", "1/3", "2/3", 0.5], ["Tc", "1f", "2/3", "1/3", 0.5], ["O", "6l", 0.0029, 0.3832, 0.7064]], "relaxed_in": "r²SCAN+U (U = 2.3 eV on Co)", "before_relaxation": {"source": "a calculated one from the Alexandria database", "space_group": "P312", "cell": {"a": 5.108, "c": 5.14}, "sites": [["La", "1a", 0, 0, 0], ["Co", "1d", "1/3", "2/3", 0.5], ["Tc", "1f", "2/3", "1/3", 0.5], ["O", "6l", 0.0038, 0.3816, 0.708]]}}, "notes_on_the_results": {"notes": ["Through its 6 O, La shares corners with 6 Co and 6 Tc. Through its 6 O, Co shares edges with 3 Tc, and corners with 6 La. Through its 6 O, Tc shares edges with 3 Co, and corners with 6 La.", "The formation energy is relative to double hcp La, Co's fitted energy, hcp Tc and O₂'s fitted energy.", "Occupations of the d shells' natural orbitals, out of 1 for each spin, with U = 2.3 eV on Co: Co, 0.99, 0.98 × 2, 0.35, 0.33 in both spins.", "The crystal has moments on Tc, which has no U, and in our tests on such compounds the gap in r²SCAN+U was typically a third of HSE06's."]}, "run_times": {"relaxation_and_ground_state": ["The learned potential PET-OMat, first guess at the structure, which DFT may not use (9 atoms): 8 s on 4 vCPUs (Intel Xeon).", "r²SCAN+U single point, 20 runs: from 10 s (9 atoms, 6×6×6 k-mesh, light settings) to 2.6 min (9 atoms, 81 k-points, spin-polarised) on 4 vCPUs (Intel Xeon), summing to 13 min.", "r²SCAN+U single point, 6 runs (spin-polarised): from 20 s (18 atoms, 144 k-points, light settings) to 54 s (36 atoms, 48 k-points, light settings) on 16 vCPUs (Intel Xeon), summing to 3.1 min.", "r²SCAN+U search for the lowest filling of the orbitals, 2 runs (9 atoms, 3×3×3 k-mesh, spin-polarised, light settings): 84 s to 4.3 min each on 4 vCPUs (Intel Xeon).", "r²SCAN+U relaxation (9 atoms, 6×6×6 k-mesh, spin-polarised, 5 steps): 15 s on 16 vCPUs (Intel Xeon).", "r²SCAN+U single point (9 atoms, 294 k-points, spin-polarised, light settings): 66 s on 4 vCPUs (Intel Xeon).", "r²SCAN+U single point (18 atoms, 147 k-points, spin-polarised, light settings): 71 s on 16 vCPUs (Intel Xeon).", "r²SCAN+U single point with band energies, 3 runs (18 atoms, 256 k-points, spin-polarised): from 37 s (bands at 15 k-points) to 1.7 min (bands at 162 k-points) on 16 vCPUs (Intel Xeon), summing to 3.3 min.", "Together these used 3.4 vCPU-hours."]}}